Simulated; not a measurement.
{"formula": "Eu(H2SO4)2(HSO4)2", "space_group": "P-1", "property": "band gap", "method": {"name": "HSE06, without phonons or spin–orbit coupling", "program": "our DFT code", "known_error": "In our tests on three rock-salt chalcogenides of divalent europium, HSE06's gap was 1 to 1.5 eV narrower than the measured one, and we have no test on its other compounds."}, "notes": ["The least direct gap is taken within one spin.", "With divalent europium this gap depends on the code: VASP's is usually about 0.3 eV narrower than our DFT code's.", "HSE06 with spin–orbit coupling isn't set up here for magnets.", "Coordinates of k are in the reciprocal axes of the conventional cell.", "The remaining notes are on the crystal's structure and ground state.", "r²SCAN can make the volume of a compound of divalent Eu 5% too small.", "Going by its formulas, the lowest mixture of competing phases holds more trivalent Eu than the crystal does. r²SCAN binds that ion too weakly, and so puts the crystal too low against that mixture, by up to about 20 meV per atom.", "r²SCAN puts europium's filled 4f states too high, so the real gap may be much wider than r²SCAN's.", "r²SCAN+rVV10 can choose the wrong magnetic order, or give one to a crystal that really has none."], "caution": "The crystal's structure or ground state is in some doubt; see the notes after the results.", "structure": {"cell": {"a": 4.771, "b": 8.18, "c": 8.553, "alpha": 89.73, "beta": 72.94, "gamma": 77.9}, "sites": [["Eu", "1a", 0, 0, 0], ["H", "2i", 0.2653, 0.0396, 0.4132], ["H", "2i", 0.3114, 0.4661, 0.6444], ["H", "2i", 0.3197, 0.5382, 0.1974], ["S", "2i", 0.0797, 0.3406, 0.2616], ["S", "2i", 0.5166, 0.8232, 0.2624], ["O", "2i", 0.0555, 0.7442, 0.8344], ["O", "2i", 0.1638, 0.5479, 0.6001], ["O", "2i", 0.2341, 0.4605, 0.1431], ["O", "2i", 0.2849, 0.2392, 0.3355], ["O", "2i", 0.1839, 0.1598, 0.7421], ["O", "2i", 0.2872, 0.9169, 0.422], ["O", "2i", 0.4357, 0.8957, 0.121], ["O", "2i", 0.4803, 0.6494, 0.2809]], "relaxed_in": "r²SCAN+rVV10", "starting_structure": "a guess, made by putting other elements into another crystal's structure, and relaxing or resizing it with learned potentials"}, "values": {"band_gap_eV": 3.72, "gap_type": "indirect", "valence_top_at": "zone-boundary point k = (0.5, 0.5, 0)", "conduction_bottom_at": "Γ", "least_direct_gap_eV": 3.75, "least_direct_gap_at": "Γ", "band_gap_with_spin_orbit_eV": null}, "ground_state": {"method": "r²SCAN+rVV10", "program": "our DFT code", "energy_above_hull_meV_per_atom": 35, "band_gap_eV": 1.28, "magnetic_order": "ferromagnetic", "kind_of_order_is_decided_in_this_method": false}, "notes_on_the_results": {"notes": ["Both edges belong to the majority spin.", "The remaining notes are on the crystal's structure and ground state.", "The crystal's relaxation moved far from the starting structure.", "The magnetic order is undecided, since the lowest states are too close to rank with confidence.", "The gap depends on the order: in r²SCAN+rVV10 and on the same k-points, another state, with opposed spins and no net moment, has a gap that is 0.05 eV wider."]}, "run_times": {"this_property": ["Our DFT code, HSE06 single point with band energies (27 atoms, 32 k-points, bands at 4 k-points, spin-polarised): 68 s on 16 vCPUs (Intel Xeon)."]}}